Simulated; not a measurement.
{"formula": "TiCuZn2", "space_group": "F-43m", "property": "orbital make-up of the electronic states", "method": {"name": "r²SCAN, with Löwdin's projections of the states", "program": "our DFT code", "known_error": "In our tests on 61 crystals, our DFT code and VASP agreed within 0.05 eV on a centre and 1 point on a share nine times in ten, but another choice of orbitals often changes a share by 10 to 60% of itself, and typically moves a centre by 0.1 eV, or by 0.3 for an early metal's d and 0.7 for a metal's p."}, "notes": ["Our DFT code projects the states on free atoms' orbitals, made orthogonal by Löwdin's method, and our own script averages over energy, so counts and shares are approximate.", "A shell's centre is the mean energy of the middle 80% of its filled states, over all its element's atoms, and its marks are the means around their 10% and 90% points. Its count includes its share of the bonds, so a formally empty shell has one too.", "In our tests against measurement (in arXiv:1505.05245 and arXiv:2007.11150), r²SCAN put the d states of Zn and Cd 1.6 to 3.2 eV too high.", "Energies are from the Fermi level, and states are counted down to −12 eV, or −17 for Ti 3d and Zn 3d. A shell may have gaps between its marks, so its centre is a mean and needn't be a level. Weight in a distant band can pull a mark far out, and the centre too.", "Densities of states are of both spins, and are converged to about 5%, except beside narrow peaks and in dips. Those at the Fermi level are averaged over about 0.1 eV, so beside a steep edge they take in its tail.", "The rest of the states lies in shells that aren't named, such as most elements' outer s, or in no orbital, as between the atoms. Most metals' empty p shells aren't projected on, so their neighbours' counts and shares take in part of that weight."], "values": {"filled_shells": {"Ti 3d": {"electrons_per_atom": 3.4, "centre_eV": -2.06, "lower_mark_eV": -5.5, "upper_mark_eV": -0.4}, "Cu 3d": {"electrons_per_atom": 9.7, "centre_eV": -3.76, "lower_mark_eV": -4.5, "upper_mark_eV": -3.0}, "Zn 3d": {"electrons_per_atom": 9.9, "centre_eV": -7.87, "lower_mark_eV": -8.3, "upper_mark_eV": -7.3}}, "states_at_the_fermi_level_per_eV_per_atom": 0.44, "mean_states_per_eV_per_atom_in_ranges_from_the_fermi_level": {"−1.5 to 0 eV": 0.42, "−0.3 to 0 eV": 0.35, "0 to 0.3 eV": 0.54, "0 to 1.5 eV": 0.85}, "shares_at_the_fermi_level_percent": {"Ti 3d": 70, "Cu 3d": 7, "Zn 3d": 1, "the rest": 22}, "states_at_the_fermi_level_per_eV_per_atom_of_its_element": {"Ti 3d": 1.23, "Cu 3d": 0.12, "Zn 3d": 0.012}}, "structure": {"cell": {"a": 6.021}, "sites": [["Ti", "4a", 0, 0, 0], ["Cu", "4c", 0.25, 0.25, 0.25], ["Zn", "4b", 0.5, 0.5, 0.5], ["Zn", "4d", 0.75, 0.75, 0.75]], "relaxed_in": "r²SCAN", "starting_structure": "a calculated one from the Open Quantum Materials Database"}, "ground_state": {"method": "r²SCAN", "program": "our DFT code", "energy_above_hull_meV_per_atom": 52, "magnetic_order": "none"}, "notes_on_the_results": {"notes": ["Within 1.5 eV of the Fermi level the density of states, per eV and atom and averaged over about 0.1 eV, is highest (2.38) at +0.90 eV. It stays above half of that from +0.73 to +1.03 eV. Within 1.5 eV of the Fermi level it is lowest (0.22) at −0.45 eV."]}, "run_times": {"this_property": ["Our DFT code, r²SCAN single point with density of states (4 atoms, 10×10×10 k-mesh, 19×19×19 k-mesh for the density of states): 15 s on 4 vCPUs (AMD EPYC)."]}}